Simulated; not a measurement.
{"formula": "Ce2Ni12P7", "space_group": "P-6", "property": "a calculation that gave no result", "of": {"calculation": "a calculation under pressure"}, "method": {"name": "a calculation under pressure, for the crystal as relaxed in r²SCAN", "program": "The DFT code for the ground state"}, "notes": ["The remaining notes are on the crystal's structure and ground state.", "r²SCAN leaves the 4f electron of trivalent Ce at the Fermi level, which can make an insulator a metal. A partly filled 4f shell has several states in r²SCAN, and a calculation can end in one that is up to 0.1 eV per atom above the lowest.", "r²SCAN can give a metal moments that are too large, or that the real one lacks, and can choose the wrong order."], "caution": "The crystal's structure or ground state is in some doubt; see the notes after the results.", "structure": {"cell": {"a": 9.022, "c": 3.721}, "sites": [["Ce", "1a", 0, 0, 0], ["Ce", "1d", "1/3", "2/3", 0.5], ["Ni", "3j", 0.0995, 0.3929, 0], ["Ni", "3j", 0.3941, 0.2091, 0], ["Ni", "3k", 0.0466, 0.763, 0.5], ["Ni", "3k", 0.5499, 0.1222, 0.5], ["P", "1e", "2/3", "1/3", 0], ["P", "3j", 0.069, 0.6293, 0], ["P", "3k", 0.2681, 0.038, 0.5]], "relaxed_in": "r²SCAN", "starting_structure": "a calculated one from the Materials Project"}, "ground_state": {"method": "r²SCAN", "program": "dft", "energy_above_hull_meV_per_atom": 24, "magnetic_order": "ferromagnetic", "kind_of_order_is_decided_in_this_method": false}, "notes_on_the_results": {"notes": ["It was stopped before it finished.", "The remaining notes are on the crystal's structure and ground state.", "The magnetic order is undecided, since the lowest states are too close to rank with confidence.", "A distortion to a lower symmetry shifts atoms by up to 0.01 Å, which is averaged out in the structure that is given."]}, "run_times": {"this_calculation": ["r²SCAN relaxation in a fixed cell, with its SCF unconverged, 5 runs (42 atoms, 168 k-points, spin-polarised): 76 min to 1.8 h each on 16 vCPUs (Intel Xeon), summing to 7.4 h.", "r²SCAN relaxation in a fixed cell, 5 runs (42 atoms, 168 k-points, spin-polarised): from 4.8 h (6 steps) to 7.6 h (8 steps) on 16 vCPUs (Intel Xeon), summing to 30 h.", "r²SCAN relaxation in a fixed cell (42 atoms, 168 k-points, spin-polarised, 7 steps): 2.2 h on 32 vCPUs (AMD EPYC).", "r²SCAN relaxation in a fixed cell, out of memory, 4 runs (42 atoms, 168 k-points, spin-polarised): 6 to 7 s each on 32 vCPUs (Intel Xeon), summing to 25 s.", "Together these used 668 vCPU-hours."]}}